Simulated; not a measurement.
{"formula": "CuPtGaO4", "space_group": "Imma", "property": "Bader charges", "method": {"name": "r²SCAN+U (U = 3 eV on Cu), with Bader's analysis of the density", "program": "our DFT code", "known_error": "In our tests on over 100 crystals, our DFT code's and VASP's mean charges of an element differed by 0.01 e in the median, and by about 0.3 e at most, in perchlorates, where our DFT code's match a calculation with all the electrons."}, "notes": ["Sites are numbered by element in the order of the structure's list, and are given only where an element's atoms differ by 0.05 e or more.", "A Bader charge is not an oxidation state: in a salt it's usually smaller, and in an alloy it also counts how the atoms share the space.", "Our own script averages the atoms' charges, and gives any maximum of the density on a bond between two like atoms of a non-metal or metalloid to those atoms.", "The values leave out spin–orbit coupling.", "The remaining notes are on the crystal's structure and ground state.", "r²SCAN+U puts Cu's and Ag's filled d levels too high, so such a compound's gap is typically 0.8 to 1.5 eV too narrow, and can close."], "structure": {"cell": {"a": 5.894, "b": 6.17, "c": 8.554}, "sites": [["Cu", "4e", 0, 0.25, 0.6397], ["Pt", "4a", 0, 0, 0], ["Ga", "4c", 0.25, 0.25, 0.25], ["O", "8h", 0, 0.0346, 0.2369], ["O", "8i", 0.2246, 0.25, 0.0151]], "relaxed_in": "r²SCAN+U (U = 3 eV on Cu)", "starting_structure": "a calculated one from the Alexandria database"}, "values": {"mean_charges_e": {"Cu": 0.79, "Pt": 1.54, "Ga": 1.97, "O": -1.07}, "charges_of_unlike_sites_e": {"O1": -1.15, "O2": -1.0}, "mean_basin_volumes_Å3": {"Cu": 13.5, "Pt": 12.8, "Ga": 7.1, "O": 11.1}}, "ground_state": {"method": "r²SCAN+U", "program": "our DFT code", "energy_above_hull_meV_per_atom": 49, "magnetic_order": "none"}, "run_times": {"this_property": ["Our DFT code, r²SCAN+U single point with Bader charges (14 atoms, 288 k-points): 63 s on 4 vCPUs (Intel Xeon)."]}}